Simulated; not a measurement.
{"property": "adsorption energy", "adsorbate": "CH2", "adsorbate_name": "methylene", "adsorbate_formula": "CH2", "surface": "bare monoclinic ZrO₂(-111)", "series": ["Adsorption of CHx on bare monoclinic ZrO₂(-111), changing the number of H", "Adsorption of CH2 on bare oxides, changing the oxide"], "definition": "The energy of the slab with one adsorbate, less those of the relaxed clean slab and the free adsorbate, so that a negative one means binding. It has no zero-point, thermal or spin–orbit term.", "method": "Plane-wave PAW DFT, with a dipole correction and Gaussian smearing of 0.01 eV, extrapolated to none. r²SCAN+rVV10 relaxed the slabs at a cutoff of 570 eV with the Γ point. rev-vdW-DF2, RPBE-D3, HSE06-D3 and ωB97M-V are self-consistent single points on those structures, at 510 eV (570 for ωB97M-V). D3 is the dftd3 library's, with zero damping for RPBE and Becke–Johnson damping for HSE06. The free adsorbate is in a box, at Γ. The DFT code's cutoffs are the middle of a smooth edge, and its single points have its search for lower electronic states. The slab's runs have no spin, and that with the adsorbate was tested for a magnetic state.", "slab": "The slab was cut from the bulk crystal, with 3 trilayers, of which the lowest is held. Its back is bare and relaxed. Its cell has 72 O and 36 Zr, and one adsorbate on one side, which is 0.75 per nm².", "search": "The learned potential PET-MAD with D3 proposed poses from 80 starts and 24 further moves. DFT took a few steps in 20 trials, starting with 0 or 2 unpaired electrons, and went on to relax 4. The search was for the whole molecule, and didn't look for its reactions, whose products may lie much lower. Starts were put in contact, so a barrier may lie between the gas and a structure here.", "known_errors": "Against 25 measured energies of small molecules on bare MgO, TiO₂ and ZnO, r²SCAN+rVV10 passed our check. It missed them by 0.12 eV on average (20% of their mean), always binding too strongly, and changes between like cases by 0.08 eV (23%). The other methods' errors in the energies were 9% in rev-vdW-DF2, 17% in RPBE-D3, 24% in HSE06-D3 and 19% in ωB97M-V. None of those adsorbates was a radical or a reactive fragment, so this case counts as unchecked. In 76 adsorptions of molecules on silicon and, less often, its oxide and nitride, mostly weak ones, the mean differences from our values corrected to CCSD(T) were 8% (0.05 eV) for r²SCAN+rVV10, 10% for rev-vdW-DF2, 12% for ωB97M-V, 15% for RPBE-D3 and 17% for HSE06-D3. In 70 random cases, two searches that were at least as thorough as this one differed by over 0.05 eV in five (by up to 1.2 eV, or about 50%), and in a sixth only one of them found a minimum with the molecule whole. So a lower structure is missed in a few per cent or more. In 25 cases, 1.3 to 2 times the area moved the energy by 0.02 eV on average (1%), and 0.19 at most. In 27 cases on nine crystalline faces, a slab half as thick again moved it by 0.01 eV on average (1%) and 0.08 at most, but on rutile TiO₂(110) the thickness moved it by up to 0.3 eV (12%).", "adsorption_energy_eV": {"r²SCAN+rVV10": -2.96, "rev-vdW-DF2": -3.17, "RPBE-D3": -2.92, "HSE06-D3": -3.23, "ωB97M-V": -3.24}, "agreement": "The 5 functionals agree on the sign. They span 0.32 eV, or 11% of r²SCAN+rVV10's value.", "in_r²SCAN+rVV10": {"geometry": {"about": "A bond here is a distance within 0.4 Å of the sum of two covalent radii, or 0.3 Å with H.", "binding": "Its C is bonded to 1 O and 1 Zr of the surface.", "bonds_to_the_surface": {"adsorbate C (which had bonds to 2 H) to surface Zr (which had bonds to 6 O)": {"ang": [2.23], "bond_index_ICOBI": [0.76]}, "adsorbate C (which had bonds to 2 H) to surface O (which had bonds to 2 Zr)": {"ang": [1.43], "bond_index_ICOBI": [0.94]}}, "height_of_its_lowest_C_over_the_outermost_O_ang": 1.09, "its_most_changed_bonds_free_and_adsorbed_ang": {"C–H": [[1.078, 1.092], [1.078, 1.091]]}, "angles_free_and_adsorbed_deg": {"at its bonded C": [[134.1], [112.1]]}, "largest_move_in_the_slab_but_for_H_ang": {"O": 0.2}, "shortest_distance_to_its_periodic_images_ang": 11.12}, "parts_of_the_energy_eV": {"straining_the_slab": 0.62, "straining_the_adsorbate": 0.2, "joining_the_two_in_those_shapes": -3.78}, "rVV10's_term_within_the_whole_eV": -0.12, "bader_charges_e": {"net_on_the_adsorbate's_atoms": 0.11, "at_its_closest_bonds_before_and_after": {"surface Zr (which had bonds to 6 O)": [2.65, 2.52], "adsorbate C (which had bonds to 2 H)": [-0.17, 0.12], "surface O (which had bonds to 2 Zr)": [-1.21, -1.23]}}, "dipole_of_the_free_adsorbate_debye": 0.57, "shift_of_the_vacuum_level_on_adsorption_eV": 0.0, "moments_muB": {"free_adsorbate": 2.0, "clean_slab": 0.0, "slab_with_the_adsorbate": 0.0, "of_which_on_the_adsorbate_by_hirshfeld": 0.0}, "vibrations": {"about": "Harmonic and unscaled. The slab is fixed but for atoms bonded to the adsorbate (unless 6.5 or more times as heavy as their partner), so some modes are partly the slab's. The zero-point change is with all of it fixed. The adsorbed list has only modes with over 12% of their kinetic energy on the adsorbate. Modes against the surface are rough, and those under 100 cm⁻¹ aren't listed.", "free_per_cm": [3366, 3133, 1058], "adsorbed_per_cm": [3097, 3017, 1450, 1175, 1126, 926, 581, 506, 372, 319, 232, 154], "change_of_zero_point_energy_on_adsorption_eV": 0.25}, "other_relaxed_structures": [{"binding": "Its C is bonded to 1 O and 1 Zr of the surface. Within the slab 1 Zr–O bond opened.", "closest_bonds": ["adsorbate C (which had bonds to 2 H) to surface Zr (which had bonds to 6 O), 2.33 Å", "adsorbate C (which had bonds to 2 H) to surface O (which had bonds to 3 Zr), 1.48 Å"], "energy_from_the_same_zero_eV": -2.9}], "structure": {"about": "In Å, from the slab's nearest atom, with z along the outward normal.", "cell_ang": [[11.97, 0.0, 0.0], [-4.981, 11.115, 0.0], [0.0, 0.0, 26.0]], "adsorbate": ["C -0.91 0.38 1.03", "H -0.46 1.12 1.69", "H -1.27 -0.49 1.58"], "nearest_atoms_of_the_slab": ["O 0.00 0.00 0.00", "Zr -1.77 0.93 -0.96", "O -2.94 -1.06 -0.67", "O -0.42 2.54 -1.06", "Zr 0.93 -0.88 -1.57", "O -2.87 2.82 -0.56", "O -0.28 -2.52 -1.13", "O -0.76 -0.01 -2.55", "Zr -2.34 -3.08 -1.25", "Zr 1.51 3.08 -1.53"]}}, "orbital_levels_from_the_vacuum_eV": {"about": "A thin slab's edges differ from a thick crystal's, and may be those of either face. An empty level within 1.2 eV of the vacuum is left out.", "r²SCAN+rVV10": {"clean_slab_over_the_whole_zone": {"highest_filled": -6.85, "lowest_empty": -2.74}, "free_adsorbate": {"highest_filled": -6.16, "lowest_empty": -2.29}, "with_the_adsorbate_on_the_mesh": {"highest_filled": -5.35, "lowest_empty": -2.71, "shares_of_those_on_the_adsorbate": [0.53, 0.0]}}, "HSE06": {"clean_slab_over_the_whole_zone": {"highest_filled": -7.54, "lowest_empty": -2.34}, "free_adsorbate": {"highest_filled": -6.78, "lowest_empty": -2.32}, "with_the_adsorbate_on_the_mesh": {"highest_filled": -5.87, "lowest_empty": -2.32, "shares_of_those_on_the_adsorbate": [0.54, 0.0]}}}, "runs_below": "They are those on the slab with its adsorbate, and any that ran out of memory. The references' had like inputs, and are left out with their warnings. The first steps were stopped after six on purpose, which the DFT code can call a failure.", "run_times": ["search for poses with the learned potential PET-MAD-S 1.6.0 and D3 (111 atoms): 782 s on 16 vCPUs (AMD EPYC).", "r²SCAN+rVV10 first steps from several poses in the DFT code, 5 runs (111 atoms): 516 to 1,024 s each on 8 vCPUs (AMD EPYC, Intel Xeon).", "r²SCAN+rVV10 relaxation, 3 runs (111 atoms): 151 to 561 s each on 8 vCPUs (Intel Xeon).", "r²SCAN+rVV10 forces at displaced structures, for vibrations, in the DFT code (111 atoms): 1,841 s on 8 vCPUs (Intel Xeon).", "r²SCAN+rVV10 single point, 2 runs (111 atoms): 251 to 350 s each on 8 vCPUs (AMD EPYC, Intel Xeon).", "rev-vdW-DF2 and RPBE single points (111 atoms): 41 s on 8 vCPUs (AMD EPYC).", "HSE06 single point (111 atoms): 619 s on 8 vCPUs (AMD EPYC).", "ωB97M-V single point (111 atoms): 2,204 s on 8 vCPUs (AMD EPYC)."]}